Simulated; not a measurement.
{"formula": "LiPbWF8", "space_group": "I-4", "property": "relaxed structure and formation energy", "method": {"name": "r²SCAN+U (U = 3 eV on W)", "program": "dft", "known_error": "On oxides and halides with a U in our tests, it missed measured formation enthalpies by 0.03 eV per atom and volumes by 1% on average. Its competing phases and elements may have used any of our builds. Put on one zero, their energies agreed within 0.13 meV per atom in nine of ten, but about one magnetic run in fifty ended in another state."}, "notes": ["A learned potential took the relaxation's first steps, and DFT finished it. No distortion of lower symmetry was looked for, except any that an order of spins or orbitals brings, so the crystal may be unstable against one.", "The values with spin–orbit coupling rest on a further run, with no atom moved and the spins started along c. All the others leave it out. Without spin–orbit coupling, the formation energy of a compound of Pb or Bi is probably too low.", "The hull is built from a list of measured and predicted phases of these elements, in the same method. Most of those were relaxed by a learned potential and then loosely by DFT, which in a few left the potential's cell as it was.", "The energies of the metals with a U, and of O₂, F₂ and Cl₂, each have a shift that is fitted to measured formation enthalpies.", "In our tests on fluorides of Cr and Co, the method favoured the metal's higher valence by about 0.2 eV per metal atom, which bears on the energy above the hull.", "A label such as F1 counts that element's sites, in the structure's order.", "The formation energy is relative to bcc Li, fcc Pb, W's fitted energy and F₂'s fitted energy.", "Our list of phases has no other structure of this formula, so none was compared.", "The formation energy isn't corrected for spin–orbit coupling.", "The gap in r²SCAN+U may be too narrow, but a U on Mo or W can also open a gap in a crystal that is really a metal.", "The magnetic orders were compared without spin–orbit coupling, which is strong on W, and can change which is lowest.", "r²SCAN+U can choose the wrong magnetic order, or give one to a crystal that really has none.", "A U can give moments to a compound with one d electron that really has none, as it does the metal SrVO₃, and VO₂, whose ions really pair."], "caution": "Some of these results are doubtful; see the notes after them.", "structure": {"cell": {"a": 5.104, "c": 11.41}, "sites": [["Li", "2a", 0, 0, 0], ["Pb", "2c", 0, 0.5, 0.25], ["W", "2b", 0, 0, 0.5], ["F", "8g", 0.132, 0.1955, 0.6375], ["F", "8g", 0.1906, 0.7124, 0.0607]], "relaxed_in": "r²SCAN+U (U = 3 eV on W)", "before_relaxation": {"source": "a calculated one, made by putting other elements into a structure from the Materials Project or the Crystallography Open Database and relaxing it with the learned potential PET-OMat", "space_group": "I-4", "cell": {"a": 5.201, "c": 11.623}, "sites": [["Li", "2a", 0, 0, 0], ["Pb", "2c", 0, 0.5, 0.25], ["W", "2b", 0, 0, 0.5], ["F", "8g", 0.1395, 0.1948, 0.6388], ["F", "8g", 0.1956, 0.7163, 0.0604]]}}, "values": {"formation_energy_eV_per_atom": -2.804, "energy_above_hull_meV_per_atom": 21, "band_gap_eV": 3.0, "gap_is_direct": false, "least_direct_gap_eV": 3.19, "density_g_per_cm3": 6.14, "volume_Å3_per_atom": 13.51, "magnetic_order": "ferromagnetic", "kind_of_order_is_decided_in_this_method": false, "net_moment_μB_per_formula_unit": 1.0, "band_gap_with_spin_orbit_eV": 2.77, "dimensions_of_bonding": 3, "is_polar": false, "nearest_neighbours_Å": {"Li–F": 1.89, "W–F": 1.98, "Pb–F": 2.48}, "neighbours": {"Li": "4 F at 1.89 Å [LiF₄, with angles of 98 and 137°]", "Pb": "8 F (4 at 2.48 and 4 at 2.61 Å) [distorted PbF₈ triangular dodecahedron]", "W": "8 F (4 at 1.98 and 4 at 2.04 Å) [WF₈ triangular dodecahedron]", "F1": "1 W at 1.98 Å and 1 Pb at 2.48 Å (W–F–Pb 118°)", "F2": "1 Li at 1.89 Å, 1 W at 2.04 Å and 1 Pb at 2.61 Å"}, "shortest_distances_of_other_pairs_Å": {"Li–W": 3.61, "Li–Pb": 3.83, "Pb–W": 3.83}, "lowest_mixture_of_other_formulas": [{"formula": "LiWF6", "space_group": "P-1", "share_of_atoms": 0.727, "formation_energy_eV_per_atom": -2.921, "structure_is_from": "OQMD"}, {"formula": "PbF2", "space_group": "Fm-3m", "share_of_atoms": 0.273, "formation_energy_eV_per_atom": -2.571, "structure_is_from": "the Materials Project"}], "energy_above_that_mixture_meV_per_atom": 21}, "notes_on_the_results": {"notes": ["Another state ties with parallel spins, which are shown by convention.", "The lowest orders that were compared lie within 1 meV per magnetic atom of each other, so in this method the crystal would order only below about 10 K, if at all, unless other pairs of spins couple more strongly.", "Through its 4 F, Li shares corners with 4 Pb and 4 W. Through its 8 F, Pb shares edges with 4 W, and corners with 4 Li. Through its 8 F, W shares edges with 4 Pb, and corners with 4 Li.", "The magnetic order is undecided, since the lowest states are too close to rank with confidence.", "The gap depends on the order: in r²SCAN+U and on the same k-points, another state, with opposed spins and no net moment, has a gap that is 0.17 eV wider.", "Occupations of the d shells' natural orbitals, out of 1 for each spin, with U = 3 eV on W: W, majority 0.98, 0.29 × 2, 0.27 × 2 and minority 0.27 × 3, 0.25, 0.15.", "The electrons with a U may settle in several states, and this is the lowest that a search found in this cell.", "The band gap is indirect, from the zone-boundary point k = (0, 0, 1) to the zone-boundary point k = (0.5, 0.5, 0). Both edges of the gap belong to the majority spin. The least direct gap within one spin lies at the zone-boundary point k = (0.5, 0.5, 0.5). Here k is in the reciprocal axes of the conventional cell."]}, "run_times": {"relaxation_and_ground_state": ["The learned potential PET-MAD, first guess at the structure, which DFT may not use (11 atoms): 10 s on 4 vCPUs (Intel Xeon).", "r²SCAN+U single point, 10 runs: from 4 s (11 atoms, 32 k-points, spin-polarised, light settings) to 30 s (22 atoms, 32 k-points, spin-polarised, light settings) on 4 vCPUs, summing to 2.6 min.", "r²SCAN+U single point (22 atoms, 36 k-points, spin-polarised, light settings): 11 s on 16 vCPUs (Intel Xeon).", "r²SCAN+U search for the lowest filling of the orbitals, 2 runs (11 atoms, 16 k-points, spin-polarised, light settings): 5 to 13 s each on 4 vCPUs (Intel Xeon 6975P-C).", "r²SCAN+U relaxation, 3 runs (spin-polarised): from 14 s (11 atoms, 75 k-points, 2 steps) to 32 s (22 atoms, 128 k-points, 2 steps) on 4 vCPUs, summing to 61 s.", "r²SCAN+U relaxation (11 atoms, 256 k-points, spin-polarised, 2 steps): 31 s on 16 vCPUs (Intel Xeon).", "r²SCAN+U single point with band energies, 3 runs (11 atoms, spin-polarised): from 10 s (36 k-points, bands at 12 k-points) to 50 s (256 k-points, bands at 80 k-points) on 4 vCPUs (Intel Xeon), summing to 92 s.", "r²SCAN+U+SOC single point with band energies (11 atoms, 36 k-points, bands at 12 k-points): 22 s on 4 vCPUs (Intel Xeon 6975P-C).", "r²SCAN+U+SOC single point with band energies (11 atoms, 36 k-points, with a search for the band edges over many further k-points): 14 s on 16 vCPUs (Intel Xeon 6975P-C).", "Together these used 39 vCPU-minutes."]}}